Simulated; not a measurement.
{"formula": "LiTlOsCl6", "space_group": "P-31c", "property": "relaxed structure and formation energy", "method": {"name": "r²SCAN+rVV10", "program": "our DFT code"}, "notes": ["A learned potential took the relaxation's first steps, and DFT finished it. No distortion of lower symmetry was looked for, except any that an order of spins or orbitals brings, so the crystal may be unstable against one.", "The values with spin–orbit coupling rest on a further run, with no atom moved and the spins started along c. All the others leave it out. In our tests on six compounds, our DFT code and VASP differed by 0.01 eV per atom on average in the coupling's effect on the formation energy.", "The hull is built from a list of measured and predicted phases of these elements, in the same method. Most of those were relaxed by a learned potential and then loosely by DFT, which in a few left the potential's cell as it was.", "In our tests the cohesive energies of 22 transition metals missed by 0.4 eV per atom on average, and a compound carries its elements' errors in proportion.", "Without spin–orbit coupling, which lowers free atoms of Tl, Pb, Bi and Po, the cohesive energy is too high.", "The formation energy is relative to bcc Li, hcp Tl, hcp Os and Cl₂ molecules.", "Our list of phases has no other structure of this formula, so none was compared.", "Its two gaps alone don't show whether spin–orbit coupling has inverted the bands.", "Without a U, the gap in r²SCAN+rVV10 of a compound with moments on an open d shell can be several times too narrow.", "With spin–orbit coupling a gap in r²SCAN+rVV10 is usually too narrow, unless the bands are inverted, so it needn't be nearer the real one than the gap without.", "The magnetic orders were compared without spin–orbit coupling, which is strong on Os, and can change which is lowest.", "r²SCAN+rVV10 can choose the wrong magnetic order, or give one to a crystal that really has none."], "structure": {"cell": {"a": 6.339, "c": 13.547}, "sites": [["Li", "2c", "1/3", "2/3", 0.25], ["Tl", "2b", 0, 0, 0], ["Os", "2d", "2/3", "1/3", 0.25], ["Cl", "12i", 0.0208, 0.3811, 0.6494]], "relaxed_in": "r²SCAN+rVV10", "before_relaxation": {"source": "a calculated one from the Alexandria database", "space_group": "P-31c", "cell": {"a": 6.478, "c": 13.986}, "sites": [["Li", "2c", "1/3", "2/3", 0.25], ["Tl", "2b", 0, 0, 0], ["Os", "2d", "2/3", "1/3", 0.25], ["Cl", "12i", 0.0264, 0.3816, 0.653]]}}, "values": {"formation_energy_eV_per_atom": -1.104, "energy_above_hull_meV_per_atom": 58, "cohesive_energy_eV_per_atom": 3.38, "band_gap_eV": 0.47, "gap_is_direct": false, "least_direct_gap_eV": 0.5, "density_g_per_cm3": 4.33, "volume_Å3_per_atom": 26.19, "magnetic_order": "antiferromagnetic", "kind_of_order_is_decided_in_this_method": true, "net_moment_μB_per_formula_unit": 0.0, "formation_energy_with_spin_orbit_eV_per_atom": -1.089, "band_gap_with_spin_orbit_eV": 0.15, "dimensions_of_bonding": 3, "is_polar": false, "nearest_neighbours_Å": {"Os–Cl": 2.34, "Li–Cl": 2.51, "Tl–Cl": 3.1}, "neighbours": {"Li": "6 Cl at 2.51 Å [LiCl₆ octahedron, angles 79 to 96°]", "Tl": "6 Cl at 3.10 Å [TlCl₆ octahedron, angles 82 to 98°]", "Os": "6 Cl at 2.34 Å [OsCl₆ octahedron, angles 86 to 96°]", "Cl": "1 Os at 2.34 Å, 1 Li at 2.51 Å and 1 Tl at 3.10 Å"}, "shortest_distances_of_other_pairs_Å": {"Li–Os": 3.66}, "lowest_mixture_of_other_formulas": [{"formula": "Tl2OsCl6", "space_group": "I4/mmm", "share_of_atoms": 0.5, "formation_energy_eV_per_atom": -1.005, "structure_is_by_analogy": true}, {"formula": "OsCl4", "space_group": "Cmmm", "share_of_atoms": 0.278, "formation_energy_eV_per_atom": -0.676, "structure_is_from": "the Materials Project"}, {"formula": "LiCl", "space_group": "Fm-3m", "share_of_atoms": 0.222, "formation_energy_eV_per_atom": -2.126, "structure_is_from": "the Materials Project"}], "energy_above_that_mixture_meV_per_atom": 58}, "notes_on_the_results": {"notes": ["Through its 6 Cl, Li shares edges with 3 Os, and corners with 6 Tl. Through its 6 Cl, Tl shares corners with 6 Li and 6 Os. Through its 6 Cl, Os shares edges with 3 Li, and corners with 6 Tl.", "The band gap is indirect, from a point near k = (0.67, −0.33, 0.18) to L. The least direct gap lies at a point near k = (0.37, 0.22, 0.33). Here k is in the reciprocal axes of the conventional cell."], "on_the_method": {"known_error": "On compounds with a large volume per atom in our tests, it missed measured formation enthalpies by 0.06 eV per atom and volumes by 1.7% on average. Its competing phases and elements may have used any of our builds. Put on one zero, their energies agreed within 0.13 meV per atom in nine of ten, but about one magnetic run in fifty ended in another state."}}, "run_times": {"relaxation_and_ground_state": ["The learned potential PET-MAD, first guess at the structure, which DFT may not use (18 atoms): 9 s on 4 vCPUs (AMD EPYC).", "Our DFT code, r²SCAN+rVV10 single point, 2 runs (18 atoms): 11 s (48 k-points, light settings) and 28 s (32 k-points, spin-polarised) on 4 vCPUs (Intel Xeon).", "Our DFT code, r²SCAN+rVV10 single point, 9 runs (spin-polarised): from 7 s (18 atoms, 48 k-points, light settings) to 77 s (36 atoms, 48 k-points, light settings) on 16 vCPUs (Intel Xeon), summing to 3.2 min.", "Our DFT code, r²SCAN+rVV10 relaxation, 3 runs (18 atoms, spin-polarised): from 14 s (48 k-points, 6 steps) to 34 s (108 k-points, 5 steps) on 16 vCPUs (Intel Xeon), summing to 72 s.", "Our DFT code, r²SCAN+rVV10 single point with band energies, 3 runs (18 atoms, spin-polarised): from 19 s (32 k-points, bands at 11 k-points) to 95 s (108 k-points, bands at 55 k-points) on 16 vCPUs (Intel Xeon), summing to 2.5 min.", "Our DFT code, r²SCAN+rVV10+SOC single point with band energies, 2 runs (18 atoms, 32 k-points): 16 s (with a search for the band edges over many further k-points) and 42 s (bands at 11 k-points) on 16 vCPUs (AMD EPYC).", "Together these used 2.2 vCPU-hours."]}}